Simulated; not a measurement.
{"formula": "CsLi2ErI6", "space_group": "R-3", "property": "band gap", "method": {"name": "HSE06, without phonons or spin–orbit coupling, but for the values that name the coupling", "program": "our DFT code"}, "notes": ["Real 4f levels can lie within the gap, and absorb light below it.", "Coordinates of k are in the reciprocal axes of the conventional cell.", "The remaining notes are on the crystal's structure and ground state.", "Er is calculated as trivalent, with its 4f electrons held in the core, so their moment and levels are left out. Its PAW file is pslibrary's, regenerated with an added f projector that was set by agreement with VASP.", "The ground state's values with spin–orbit coupling are our DFT code's without it, plus the changes that VASP finds in r²SCAN, since our DFT code can't add it with our PAW files that hold 4f electrons in the core."], "caution": "The crystal's structure or ground state is in some doubt; see the notes after the results.", "values": {"band_gap_eV": 4.41, "gap_type": "indirect", "valence_top_at": "Γ", "conduction_bottom_at": "zone-boundary point k = (0, 0.5, 1)", "least_direct_gap_eV": 4.59, "least_direct_gap_at": "Γ", "band_gap_with_spin_orbit_eV": 4.03, "least_direct_gap_with_spin_orbit_eV": 4.2}, "structure": {"cell": {"a": 7.426, "c": 27.333}, "sites": [["Cs", "3a", 0, 0, 0], ["Li", "6c", 0, 0, 0.1671], ["Er", "3b", 0, 0, 0.5], ["I", "18f", -0.0014, 0.3379, 0.1045]], "relaxed_in": "r²SCAN+rVV10", "starting_structure": "a calculated one from the Alexandria database"}, "ground_state": {"method": "r²SCAN+rVV10", "program": "our DFT code", "energy_above_hull_meV_per_atom": 30, "band_gap_eV": 3.83, "band_gap_with_spin_orbit_eV": 3.45, "magnetic_order_without_4f_moments": "none"}, "notes_on_the_results": {"notes": ["The gap with spin–orbit coupling is HSE06's, less the 0.38 eV that the coupling takes from the gap in VASP's r²SCAN on this structure. That is only an estimate, and may be too wide, since VASP's band edges weren't searched for. The least direct gap with it is estimated in the same way. The coupling can't be added in our DFT code, since our PAW files with 4f electrons in the core are only scalar-relativistic.", "The remaining notes are on the crystal's structure and ground state.", "The ground state's band edges weren't searched for again with spin–orbit coupling, so its gap with that may be too wide."], "on_the_method": {"known_error": "In our tests on ten ionic halides to which it gave 4 to 6 eV, HSE06 was 1.1 to 2.6 eV narrower than the measured band gap."}}, "run_times": {"this_property": ["Our DFT code, HSE06 single point with band energies (10 atoms, 16 k-points, bands at 3 k-points): 43 s on 16 vCPUs (AMD EPYC)."]}}